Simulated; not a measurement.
{"formula": "SnS", "space_group": "Pnma", "property": "sound speeds, the Debye temperature, and rough estimates of the thermal conductivity", "method": {"name": "Christoffel's equation for sound, starting from the crystal as relaxed in PBEsol", "program": "dft", "run_in": "PBEsol", "by_quantity": ["Debye temperature, longitudinal speed of sound, transverse speed of sound: PBEsol, from the elastic constants"], "in_general": "The elastic constants, from strained cells in the ground state's own method, give the speeds and the Debye temperature. Cahill's model gives the conductivity of a glass, and Slack's formula a rough one for the crystal, with no scattering calculated and the anharmonicity guessed from Poisson's ratio. In our test on 51 measured crystals, with r²SCAN's elastic constants, Slack's was typically off by a factor of 2.6, either way. The ground state's own program gives the stresses. Our own scripts fit the elastic constants to them, and apply the published formulas.", "caveats": ["PBEsol has no long-range dispersion forces, so any speed that rests on contacts between neutral layers, chains or molecules is unsure."]}, "notes": ["PBEsol has no long-range dispersion forces, so any speed that rests on contacts between neutral layers, chains or molecules is unsure."], "values": {"longitudinal_sound_speed_of_a_polycrystal_in_km/s": 3.66, "shear_sound_speed_of_a_polycrystal_in_km/s": 2.14, "Debye_mean_of_the_sound_speeds_in_km/s": 2.33, "highest_sound_speed_in_any_direction_in_km/s": 4.36, "lowest_sound_speed_in_any_direction_in_km/s": 1.51, "acoustic_impedance_of_a_polycrystal_in_MRayl": 19.6, "Debye_temperature_from_the_elastic_constants_in_K": 242, "least_lattice_thermal_conductivity_at_300_K_by_Cahill's_model_in_W/(m_K)": 0.52, "lattice_thermal_conductivity_at_300_K_by_Slack's_formula_in_W/(m_K)": 3.9}, "structure": {"cell": {"a": 11.092, "b": 3.983, "c": 4.238}, "sites": [["Sn", "4c", 0.1184, 0.25, 0.1114], ["S", "4c", 0.3533, 0.25, 0.0253]], "relaxed_in": "PBEsol", "starting_structure": "a measured one from the Crystallography Open Database"}, "notes_on_the_results": {"notes": ["Sound, from the elastic constants by the DFT code's PBEsol: in a polycrystal 3.66 km/s lengthwise and 2.14 in shear, from a bulk modulus of 39.1 GPa, a shear modulus of 24.4 GPa and a density of 5.35 g/cm³. Its acoustic impedance is 19.6 MRayl.", "The three waves' speeds in km/s are 3.59, 2.22 and 2.17 along a; 4.10, 2.89 and 2.22 along b; 2.89, 2.89 and 2.17 along c. Over all directions they range from 1.51 to 4.36.", "Debye temperature: 242 K, from a mean speed of 2.33 km/s, which is over the single crystal's directions and weights the slowest waves most.", "Cahill's model gives 0.52 W/(m K) at 300 K for the conductivity that its lattice would have as a glass, which is roughly the least that it could have.", "Slack's formula gives 3.9 W/(m K) at 300 K, for 8 atoms in the primitive cell and a Grüneisen parameter of 1.46, which is only guessed from Poisson's ratio, 0.24. No scattering of phonons was calculated."]}, "run_times": {"this_calculation": ["PBEsol relaxation in a fixed cell for the elastic constants, 6 runs (8 atoms, 288 k-points): from 10 s to 33 s (both of those: 5 steps) on 16 vCPUs (AMD EPYC), summing to 2.3 min.", "PBEsol relaxation in a fixed cell for the elastic constants (8 atoms, 288 k-points, 1 step): 14 s on 4 vCPUs (AMD EPYC).", "Together these used 38 vCPU-minutes."]}}